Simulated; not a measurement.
{"formula": "NaAuPaTe3", "space_group": "P2_1/m", "property": "altermagnetism and spin splitting", "method": {"name": "r²SCAN+rVV10", "program": "dft", "known_error": "Its classing of a given order agreed with a second analysis for all 137 antiferromagnets in our tests, so it is as sure as the calculated order and structure."}, "notes": ["These values belong to the calculated collinear order, which may well not be the real one, and another order would have others.", "The values leave out spin–orbit coupling.", "The remaining notes are on the crystal's structure and ground state.", "Few compounds of Pa have been made, so a missing competing phase is likelier than usual.", "A partly filled 5f shell has several states in r²SCAN, and a calculation can end in one that is up to 0.1 eV per atom above the lowest, with another gap and another ranking of the magnetic orders.", "The moments on protactinium are the spins alone, without the orbital moment, which opposes the spin and is usually as large or larger. The real moments on protactinium, and their order, may be quite different, or they may vanish.", "The ground state's band edges weren't searched for again with spin–orbit coupling, so its gap with that may be too wide. The ground state's two gaps alone don't show whether spin–orbit coupling has inverted the bands.", "Without spin–orbit coupling, a narrow gap in r²SCAN+rVV10 of a compound of Sb, Te, Hg or Tl can be too wide as well as too narrow.", "With spin–orbit coupling a gap in r²SCAN+rVV10 is usually too narrow, unless the bands are inverted, so it needn't be nearer the real one than the gap without.", "r²SCAN+rVV10 can choose the wrong magnetic order, or give one to a crystal that really has none."], "caution": "The crystal's structure or ground state is in some doubt; see the notes after the results.", "values": {"is_altermagnet": false, "largest_spin_moment_within_a_sphere_μB": 1.03}, "structure": {"cell": {"a": 8.424, "b": 4.361, "c": 10.355, "beta": 105.64}, "sites": [["Na", "2e", 0.2274, 0.25, 0.2884], ["Au", "2e", 0.1012, 0.25, 0.5893], ["Pa", "2e", 0.6896, 0.25, 0.1753], ["Te", "2e", 0.062, 0.25, 0.8465], ["Te", "2e", 0.5835, 0.25, 0.8574], ["Te", "2e", 0.722, 0.25, 0.4731]], "relaxed_in": "r²SCAN+rVV10", "starting_structure": "a calculated one from the Alexandria database"}, "ground_state": {"method": "r²SCAN+rVV10", "program": "dft", "energy_above_hull_meV_per_atom": 42, "magnetic_order": "antiferromagnetic"}, "notes_on_the_results": {"notes": ["In the calculated order, spins are opposed in all of the Pa–Pa pairs at 4.36 Å and in half at 4.68 Å. The real crystal's pattern can be another.", "It isn't an altermagnet, since a translation takes one spin's atoms to the other's, which makes the two spins' bands the same at every k-point. None of the orders that were searched is one.", "The remaining notes are on the crystal's structure and ground state.", "Against the structure on which the magnetic orders were first compared, the lowest one's relaxation strains the crystal by up to 2.1% and shifts atoms by up to 0.09 Å."]}}